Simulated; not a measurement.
{"formula": "YCoRh2C", "space_group": "P4/mmm", "property": "band gap", "method": {"name": "HSE06, without phonons or spin–orbit coupling", "program": "dft", "known_error": "In our tests HSE06 closed several narrow gaps, of up to 0.3 eV, and an optical one of 0.75 eV. A zero can also be false where the real crystal has a lower symmetry."}, "notes": ["The remaining notes are on the crystal's structure and ground state.", "r²SCAN puts the magnetic metals Cr, Fe and Co too low in energy beside many of their compounds, so one that has been made can seem unstable, most of all where that element is among its competing phases.", "r²SCAN can give a metal moments that are too large, or that the real one lacks, and can choose the wrong order."], "values": {"band_gap_eV": 0.0}, "structure": {"cell": {"a": 4.179, "c": 3.885}, "sites": [["Y", "1a", 0, 0, 0], ["Co", "1c", 0.5, 0.5, 0], ["Rh", "2e", 0, 0.5, 0.5], ["C", "1d", 0.5, 0.5, 0.5]], "relaxed_in": "r²SCAN", "starting_structure": "a calculated one from the Alexandria database"}, "ground_state": {"method": "r²SCAN", "program": "dft", "energy_above_hull_meV_per_atom": 129, "band_gap_eV": 0.0, "magnetic_order": "antiferromagnetic"}, "run_times": {"this_property": ["HSE06 single point with band energies (10 atoms, 5×5×5 k-mesh, bands at 11 k-points, spin-polarised): 50 s on 16 vCPUs (AMD EPYC).", "HSE06 single point (10 atoms, 5×5×5 k-mesh, spin-polarised): 30 s on 16 vCPUs (AMD EPYC).", "Together these used 21 vCPU-minutes."]}}